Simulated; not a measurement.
{"formula": "K2AuVSe4", "space_group": "Fddd", "property": "Bader charges", "method": {"name": "r²SCAN+rVV10, with Bader's analysis of the density", "program": "our DFT code", "known_error": "In our tests on over 100 crystals, our DFT code's and VASP's mean charges of an element differed by 0.01 e in the median, and by about 0.3 e at most, in perchlorates, where our DFT code's match a calculation with all the electrons."}, "notes": ["A Bader charge is not an oxidation state: in a salt it's usually smaller, and in an alloy it also counts how the atoms share the space.", "Our own script averages the atoms' charges, and gives any maximum of the density on a bond between two like atoms of a non-metal or metalloid to those atoms.", "The values leave out spin–orbit coupling."], "caution": "The crystal's structure or ground state is in some doubt; see the notes after the results.", "structure": {"origin_choice": 2, "cell": {"a": 5.823, "b": 13.254, "c": 22.924}, "sites": [["K", "16g", 0.125, 0.125, 0.4413], ["Au", "8a", 0.125, 0.125, 0.125], ["V", "8b", 0.125, 0.125, 0.625], ["Se", "32h", 0.087, 0.2706, 0.9351]], "relaxed_in": "r²SCAN+rVV10", "starting_structure": "a calculated one, made by putting other elements into a structure from the Materials Project or the Crystallography Open Database and relaxing it with the learned potential PET-OMat"}, "values": {"mean_charges_e": {"K": 0.82, "Au": -0.09, "V": 1.41, "Se": -0.74}, "mean_basin_volumes_Å3": {"K": 21.6, "Au": 26.0, "V": 10.5, "Se": 35.4}}, "ground_state": {"method": "r²SCAN+rVV10", "program": "our DFT code", "energy_above_hull_meV_per_atom": 13, "magnetic_order": "none"}, "notes_on_the_results": {"notes": ["The remaining notes are on the crystal's structure and ground state.", "At its size, the gap in r²SCAN+rVV10 is typically 20 to 40% too narrow, by our tests, and can be under half the real one."]}, "run_times": {"this_property": ["Our DFT code, r²SCAN+rVV10 single point with Bader charges (16 atoms, 120 k-points): 26 s on 16 vCPUs (Intel Xeon)."]}}